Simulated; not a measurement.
{"formula": "LiAc(SO4)2", "space_group": "P-3m1", "property": "band gap", "method": {"name": "HSE06, without phonons or spin–orbit coupling, but for the values that name the coupling", "program": "dft"}, "notes": ["The change that spin–orbit coupling makes to the gap is from HSE06 made self-consistent with it."], "values": {"band_gap_eV": 7.35, "gap_type": "direct", "valence_top_at": "Γ", "conduction_bottom_at": "Γ", "least_direct_gap_eV": 7.35, "band_gap_with_spin_orbit_eV": 7.36, "least_direct_gap_with_spin_orbit_eV": 7.36}, "structure": {"cell": {"a": 5.154, "c": 6.995}, "sites": [["Li", "1a", 0, 0, 0], ["Ac", "1b", 0, 0, 0.5], ["S", "2d", "1/3", "2/3", 0.2621], ["O", "2d", "1/3", "2/3", 0.478], ["O", "6i", 0.1764, 0.8236, 0.1988]], "relaxed_in": "r²SCAN", "starting_structure": "a calculated one from the Alexandria database"}, "ground_state": {"method": "r²SCAN", "program": "dft", "energy_above_hull_meV_per_atom": 5, "band_gap_eV": 6.29, "band_gap_with_spin_orbit_eV": 6.31, "magnetic_order": "none"}, "notes_on_the_results": {"on_the_method": {"known_error": "In our tests on 19 crystals other than halides to which it gave over 6 eV, HSE06 missed the measured gap, mostly an edge of absorption, by 0.65 eV on average, and was usually too narrow."}}, "run_times": {"this_property": ["HSE06 single point with band energies (12 atoms, 36 k-points, bands at 2 k-points): 16 s on 16 vCPUs (Intel Xeon).", "HSE06 single point (12 atoms, 36 k-points): 9 s on 16 vCPUs (Intel Xeon).", "HSE06+SOC single point (12 atoms, 36 k-points): 2.6 min on 16 vCPUs (Intel Xeon).", "Together these used 49 vCPU-minutes."]}}